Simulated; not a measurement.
{"material": "amorphous Hf₄₂Te₅₈ oxide", "nominal_atomic_percent": {"Hf": 14.0, "O": 66.67, "Te": 19.33}, "how_its_cells_were_made": "The learned potential PET-MAD-S 1.6 cooled 6 melts of about 100 atoms (starting temperature 4000 to 4400 K) at 87 to 97 K/ps, with its pressure corrected to DFT's, to 45% of their starting temperature, and then to 300 K in a few ps. VASP, in r²SCAN+rVV10 without spin, then relaxed each glass's atoms and volume at 0 K. Springs kept the hot anions from pairing. So fast a quench leaves more disorder than a real glass has, and the composition may really crystallise or unmix.", "cells": 6, "density": {"method": "The volume that VASP's r²SCAN+rVV10 gave after the learned potential's quench.", "known_error": "It was 4% from the measured density (root mean square) in 45 oxide glasses and dense films.", "g_per_cm3": 6.58}, "thermal_conductivity": {"method": "Calculated by the harmonic theory of Allen and Feldman, in r²SCAN+rVV10 without spin, by our plane-wave PAW DFT code. That relaxed each cell's atoms again at its volume, to 0.003 eV/Å, and found its force constants by perturbation theory, at 500 eV and Γ. They were interpolated to 4×4×4 wavevectors, with the long-ranged forces of the Born charges. A mode's diffusivity sums its couplings to the others by the heat flux, and we gave that sum's delta function a Gaussian's standard deviation of 0.94 to 1 meV, which is four spacings of the lower half of the modes. The modes have Bose–Einstein statistics, and the structure is frozen at every temperature. Anharmonicity, the long free paths of sound waves, any electrons' heat and a film's interfaces are left out.", "known_error": "It usually reads low, and it failed its check on films. For about 55 bulk oxide glasses at room temperature, it gave a median 0.8 of the measured value, and 0.65 to 1.1 for eight in ten. About a quarter of those were measured as diffusivities, which we multiplied by our own heat capacities. For 19 oxide and nitride films the median was 0.8 too, but that range was 0.5 to 1.6, and it predicted the changes between one laboratory's films no better than assuming none. In–Zn and In–Ga–Zn oxides read 0.45 to 0.75, and no oxide of Hf or Zr could be checked. Other temperatures are nearly unchecked, and the cold values can be much lower still, as Si₃N₄'s was at 100 K.", "numerical_tests": "In tests on three to fourteen oxide cells each, other k-points, a higher cutoff or HSE06 moved the value at 300 K by under 2%. Twice the atoms moved Al₂O₃'s by 2%, and SiO₂'s by −1 ± 8%. VASP's force constants, with our own sum, agreed within 3% in two cells.", "cautions": ["Some of these results are doubtful; see the notes after them."], "at_300_k_w_per_m_k": 0.539, "its_standard_error_over_the_cells": 0.02, "by_cell_at_300_k_w_per_m_k": {"1": 0.563, "2": 0.451, "3": 0.514, "4": 0.573, "5": 0.615, "6": 0.52}, "thermal_diffusivity_at_300_k_mm2_per_s": 0.257, "by_temperature_w_per_m_k": {"100 K": 0.293, "150 K": 0.385, "200 K": 0.453, "250 K": 0.503, "300 K": 0.539, "400 K": 0.586, "500 K": 0.613, "600 K": 0.629}, "notes_on_the_results": {"cautions": ["In cell 4, some interpolated modes away from Γ are imaginary, and are left out."]}}, "minimum_thermal_conductivity": {"method": "Cahill and Pohl's formula, for comparison, with the speeds of sound from Voigt's averages of VASP's r²SCAN+rVV10 elastic constants. For those a learned potential proposed how the ions follow a strain.", "known_error": "For about 75 oxides and nitrides, the value at 300 K was a median 1.0 times the measured one, and 0.7 to 1.6 for eight in ten. Such cells' Young's moduli average about a fifth under the measured ones, so the speeds are probably a tenth low.", "longitudinal_and_transverse_speeds_km_per_s": [3.44, 1.94], "at_300_k_w_per_m_k": 0.63, "at_high_temperature_w_per_m_k": 0.66}, "thermodynamics": {"method": "Our harmonic sums over the same r²SCAN+rVV10 modes of our DFT code, at constant volume.", "known_error": "They weren't checked against measurements. They leave out anharmonicity, expansion, the glass transition and the configurational entropy.", "heat_capacity_j_per_g_k": {"100 K": 0.15, "150 K": 0.212, "200 K": 0.258, "250 K": 0.293, "300 K": 0.319, "400 K": 0.352, "500 K": 0.371, "600 K": 0.383}, "vibrational_entropy_at_300_k_j_per_k_and_mole_of_atoms": 22.7, "zero_point_energy_mev_per_atom": 64.4}, "vibrations": {"method": "Our sums over the same harmonic r²SCAN+rVV10 modes and Allen–Feldman diffusivities of our DFT code, with the cells pooled. A participation ratio is 1 where all atoms share a mode's energy equally.", "known_error": "They weren't checked against measurements. In four cells of various glasses, VASP's wavenumbers agreed within about 5 cm⁻¹ (root mean square). So small a cell describes the lowest band poorly, and overstates a localised mode's participation ratio.", "columns": ["per cent of the modes", "their mean diffusivity in mm²/s", "per cent of the conductivity at 300 K", "their mean participation ratio at Γ", "per cent of the infrared intensity at Γ, by the Born charges of every cell"], "by_wavenumber_per_cm": {"0 to 50": [3.9, 0.55, 10.9, 0.26, 0.3], "50 to 100": [9.9, 0.333, 16.5, 0.28, 1.1], "100 to 150": [10.6, 0.269, 13.9, 0.33, 2.4], "150 to 200": [10.0, 0.238, 11.3, 0.37, 3.8], "200 to 250": [8.7, 0.202, 8.1, 0.35, 5.5], "250 to 300": [7.1, 0.214, 6.7, 0.33, 8.8], "300 to 350": [6.7, 0.218, 6.0, 0.3, 11.0], "350 to 400": [6.4, 0.232, 5.8, 0.29, 10.1], "400 to 450": [5.6, 0.222, 4.5, 0.23, 7.8], "450 to 500": [5.4, 0.215, 3.9, 0.2, 8.3], "500 to 550": [3.8, 0.217, 2.6, 0.17, 6.3], "550 to 600": [3.4, 0.201, 1.9, 0.17, 6.1], "600 to 650": [4.0, 0.216, 2.2, 0.18, 9.0], "650 to 700": [4.0, 0.238, 2.1, 0.2, 7.1], "700 to 750": [3.9, 0.248, 1.9, 0.19, 6.0], "750 to 800": [3.3, 0.202, 1.2, 0.16, 3.2], "800 to 850": [2.2, 0.143, 0.5, 0.09, 2.2], "850 to 900": [1.1, 0.059, 0.1, 0.04, 1.1]}}, "dielectric_response": {"method": "Perturbation theory in r²SCAN+rVV10 by our DFT code, on a shifted 2×2×2 mesh, with the ions' part from the harmonic modes at Γ. One soft mode can dominate that part in a cell, so these are medians over every cell.", "known_error": "These weren't themselves checked against measurements. In 356 oxide cells both constants were a median 2% above those of a method in VASP, whose static constant erred by about 25% against measured oxides. That one was 1.6 to 1.8 times too high for five of nine films with much La or Zr, and only 0.4 to 0.6 of the four highest measured constants, those of Nb₂O₅, SrTa₂O₆, LaLuO₃ and a bismuth borate.", "electronic_dielectric_constant": 4.22, "static_dielectric_constant": 17.4, "mean_born_charges_e": {"Hf": 5.12, "O": -2.26, "Te": 4.05}}, "run_times": ["r²SCAN+rVV10 relaxation, perturbation theory with a field and Allen–Feldman sums in our DFT code, 6 runs (99 to 102 atoms): 803 to 1,588 s each on 16 vCPUs (AMD EPYC)."]}